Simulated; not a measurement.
{"formula": "Cs2SO4", "space_group": "Pnma", "property": "point defect", "of": {"defect": "interstitial Li"}, "method": {"name": "r²SCAN supercell at one k-point, searched from several starting structures in PBEsol, corrected for its size, and set against HSE06's band edges", "program": "VASP 6.6.1, with our DFT code for the band edges and the permittivity, and pydefect 0.10.1 for the correction"}, "notes": ["Charges from +1 to −1 were calculated, in a supercell of 56 atoms whose images lie 10.4 Å apart. There, at one mean-value k-point, away from Γ, VASP relaxed seven defect structures with PBEsol, and then, with r²SCAN, the best at each charge that the defect held. A relaxation stops, often at its first step in the second functional, once it is predicted to gain under 4 meV more in the first or 8 meV in the second, and that gain is counted. One that runs out of steps may have up to 50 meV left. The size correction (after Kumagai and Oba) uses a static permittivity of 6.4 to 7.0 by axis.", "Only its likeliest places were calculated, so a lower one may have been missed. Only the nearest neighbours are listed, so longer bonds may be left out. HSE06 often makes so wide a gap too narrow, by a few tenths of an eV or, in the widest, by over 2 eV, so levels may lie further from one edge or both than is given, and one just inside the true gap may be missed. The edges' error also passes into the formation energies of charged states, and of those with a shallow or localised carrier.", "The remaining notes are on the crystal's structure and ground state.", "The gap in r²SCAN is typically 20 to 30% too narrow, by our tests."], "caution": "Some of these results are doubtful; see the notes after them.", "structure": {"cell": {"a": 8.279, "b": 6.259, "c": 10.962}, "sites": [["Cs", "4c", 0.0121, 0.25, 0.1982], ["Cs", "4c", 0.3264, 0.25, 0.9086], ["S", "4c", 0.2587, 0.25, 0.5828], ["O", "4c", 0.2026, 0.25, 0.4536], ["O", "4c", 0.4376, 0.25, 0.5881], ["O", "8d", 0.1949, 0.056, 0.6448]], "relaxed_in": "r²SCAN", "starting_structure": "a measured one from the Crystallography Open Database"}, "values": {"host_band_gap_eV": 7.02, "stable_charges": [1, 0], "further_charges_may_be_stable": true, "transition_levels": [{"charges": "+1/0", "above_valence_band_eV": 4.93, "below_conduction_band_eV": 2.09, "kind": "electron localised at the defect"}], "formation_energy_with_fermi_level_at_valence_band_top_eV": {"+1": -2.52, "0": 2.41}, "formation_energy_with_fermi_level_in_mid_gap_eV": 0.99, "growth_for_these_energies": {"favours_the_defect": "most", "chemical_potentials_from_elements_at_0_K_eV": {"Li": -1.64}, "in_equilibrium_with": ["solid Cs₂S from the Materials Project", "solid Li₂O from the Materials Project"]}, "unpaired_electrons": {"+1": 0, "0": 1}, "capture_of_a_carrier": {"charge_before": 0, "captures": "hole", "zero_phonon_line_eV": 4.93, "relaxation_energy_eV": 3.58, "mean_phonon_energy_meV": 53, "huang_rhys_factor": 68.2, "classical_barrier_to_nonradiative_capture_eV": 0.13, "emission_peak_if_radiative_eV": 1.35, "emission_width_at_300_K_eV": 1.17}}, "ground_state": {"method": "r²SCAN", "program": "our DFT code", "energy_above_hull_meV_per_atom": 0, "magnetic_order": "none"}, "notes_on_the_results": {"notes": ["Aligned by the mean electrostatic potential, HSE06's valence-band top lies 0.84 eV below r²SCAN's, and its conduction-band bottom 0.15 eV above r²SCAN's, whose gap is 6.03 eV with the supercell's settings. Unless it is said below, a deep level stays put while those edges move, so its depth changes by that edge's shift.", "At the level (+1/0) the electron is localised in an antibonding orbital around one O (one with 5 Cs, 1 Li and 1 S neighbours). Its energy is taken from the orbital that it fills, in the distorted cell with that orbital empty, since r²SCAN would spread it out, and moves with the conduction-band bottom from r²SCAN to HSE06. It isn't known whether the defect can turn negative, since no starting structure put a second electron into the first one's distortion.", "At a charge of +1, it has 4 O at 1.99 to 2.06 Å. At a charge of 0 the defect has the localised electron. 34% of its orbital is on one O, with 33% in all on two more O and 26% on one S nearby. The first O's bond to S, of 1.50 Å, lengthens by 0.32 Å, its bond to Li, of 2.05 Å, shortens by 0.22 Å, and its 5 bonds to Cs, of 3.10 to 3.60 Å, change by between −0.25 and +0.06 Å. The O moves 0.30 Å relative to those neighbours.", "From its element at 0 K, whatever else that would form, it costs 1.64 eV less.", "At a charge of 0 the defect can capture a hole from the valence-band top, which frees 4.93 eV. The atoms then move, by 5.0 amu^½ Å in mass-weighted distance, and give 3.58 eV to phonons, so the emission peaks at 1.35 eV. Of that relaxation, 0.40 eV is the correction for the cell's size, mostly for the ions' polarisation beyond it. The motion and its forces are only those within the cell. By the forces that set off that motion, the phonons' mean energy is 53 meV, and so the Huang–Rhys factor is 68. That makes the band 1.02 eV wide at half its height in the cold, and 1.17 eV at 300 K. The two states' parabolas cross 0.13 eV up, which is the classical barrier to capture without light. Any error in HSE06's gap passes into these energies. Stiff modes rule the phonons' mean energy, so the Huang–Rhys factor is a lower bound. The hole is taken from its band's edge, though by this method it first traps itself in this crystal, by 0.98 eV, which would lower the zero-phonon line by as much. In our tests in GaN, this method's emission peaks were 0.15 to 0.9 eV too low.", "By this method an electron also traps itself in the perfect crystal, by 0.71 eV, so no more than the rest of its depth binds it to the defect.", "With the Fermi level at the valence-band top, the formation energy is 11.07 eV at a charge of −1. By these runs that charge is never stable, and in a larger cell the defect may not keep it.", "O₂ is taken as no richer than at 1000 K and 1 bar, and all else is at 0 K. With the Fermi level less than 2.52 eV above the valence-band top its energy is below zero, so it would form until it had pushed the Fermi level back.", "The remaining notes are on the crystal's structure and ground state.", "Learned potentials relaxed some other structures of this formula and put them higher, and DFT didn't calculate them, so one may still be lower."], "on_the_method": {"known_error": "This sort of defect wasn't checked systematically, but donors' levels deeper than 0.1 eV were 0.4 eV from measured ones on average, and anion vacancies' 0.6 eV; formation energies were 0.5 eV off for Schottky and Frenkel pairs, nearly all in halides, and a like calculation of neutral oxygen vacancies was 0.8 eV off."}}, "run_times": {"this_property": ["Our DFT code, r²SCAN single point (28 atoms, 24 k-points): 21 s on 4 vCPUs (Intel Xeon).", "Our DFT code, HSE06 single point with band energies (28 atoms, 12 k-points, bands at 1 k-point): 99 s on 16 vCPUs (Intel Xeon).", "Our DFT code, r²SCAN single point with band energies (28 atoms, 54 k-points, bands at 4 k-points): 9 s on 16 vCPUs (AMD EPYC).", "Our DFT code, r²SCAN DFPT Γ-point phonons, permittivity and Born charges with their ground state (28 atoms, 24 k-points, further k-points of its own for the field's response): 76 s on 16 vCPUs (AMD EPYC).", "pydefect, finite-size charge corrections, 13 runs: 2 to 3 s each on 4 vCPUs (AMD EPYC), summing to 34 s.", "Its runs, timed or not, include those on the perfect crystal, and any on an element, but not those behind its hull of competing phases."]}}